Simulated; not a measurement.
{"formula": "Ba3CaZn8", "space_group": "P3m1", "property": "orbital make-up of the electronic states", "method": {"name": "r²SCAN, with Löwdin's projections of the states", "program": "our DFT code", "known_error": "In our tests on 61 crystals, our DFT code and VASP agreed within 0.05 eV on a centre and 1 point on a share nine times in ten, but another choice of orbitals often changes a share by 10 to 60% of itself, and typically moves a centre by 0.1 eV, or by 0.3 for an early metal's d and 0.7 for a metal's p."}, "notes": ["Our DFT code projects the states on free atoms' orbitals, made orthogonal by Löwdin's method, and our own script averages over energy, so counts and shares are approximate.", "A shell's centre is the mean energy of the middle 80% of its filled states, over all its element's atoms, and its marks are the means around their 10% and 90% points. Its count includes its share of the bonds, so a formally empty shell has one too.", "In our tests against measurement (in arXiv:1505.05245 and arXiv:2007.11150), r²SCAN put the d states of Zn and Cd 1.6 to 3.2 eV too high.", "Energies are from the Fermi level, and states are counted down to −17 eV. A shell may have gaps between its marks, so its centre is a mean and needn't be a level. Weight in a distant band can pull a mark far out, and the centre too.", "Densities of states are of both spins, and are converged to about 5%, except beside narrow peaks and in dips. Those at the Fermi level are averaged over about 0.1 eV, so beside a steep edge they take in its tail.", "The empty d shells of Ba and Ca are projected on for the shares, and not for the counts.", "The d shells of Ba and Ca are wide enough to take in part of the neighbours' states, so their weight at the Fermi level can be too high.", "These states are calculated without spin–orbit coupling, which would split Ba 5p."], "caution": "Some of these results are doubtful; see the notes after them.", "structure": {"cell": {"a": 6.075, "c": 8.898}, "sites": [["Ba", "1a", 0, 0, 0], ["Ba", "1a", 0, 0, 0.4046], ["Ba", "1b", "1/3", "2/3", 0.5033], ["Ca", "1b", "1/3", "2/3", 0.9125], ["Zn", "1c", "2/3", "1/3", 0.4469], ["Zn", "1c", "2/3", "1/3", 0.9501], ["Zn", "3d", 0.5205, 0.4795, 0.1961], ["Zn", "3d", 0.8111, 0.1889, 0.7042]], "relaxed_in": "r²SCAN", "starting_structure": "a calculated one from the Alexandria database"}, "values": {"filled_shells": {"Ba 5p": {"electrons_per_atom": 6.0, "centre_eV": -13.93, "lower_mark_eV": -14.4, "upper_mark_eV": -13.4}, "Zn 3d": {"electrons_per_atom": 10.0, "centre_eV": -7.29, "lower_mark_eV": -7.7, "upper_mark_eV": -6.9}}, "states_at_the_fermi_level_per_eV_per_atom": 0.5, "mean_states_per_eV_per_atom_in_ranges_from_the_fermi_level": {"−1.5 to 0 eV": 0.49, "−0.3 to 0 eV": 0.61, "0 to 0.3 eV": 0.43, "0 to 1.5 eV": 0.45}, "shares_at_the_fermi_level_percent": {"Ba 5d": 43, "Ca 3d": 9, "Zn 3d": 1, "the rest": 47}, "states_at_the_fermi_level_per_eV_per_atom_of_its_element": {"Ba 5d": 0.85, "Ca 3d": 0.56, "Zn 3d": 0.007}}, "ground_state": {"method": "r²SCAN", "program": "our DFT code", "energy_above_hull_meV_per_atom": 73, "magnetic_order": "none"}, "notes_on_the_results": {"notes": ["Within 1.5 eV of the Fermi level the density of states, per eV and atom and averaged over about 0.1 eV, is highest (0.70) at −0.30 eV. It stays above half of that from −1.13 to +0.93 eV. Within 1.5 eV of the Fermi level it is lowest (0.14) at the lower end of that range.", "The rest of the states lies in shells that aren't named, such as most elements' outer s, or in no orbital, as between the atoms. At the Fermi level it is so large that the named shells are a poor description. Most metals' empty p shells aren't projected on, so their neighbours' counts and shares take in part of that weight."]}, "run_times": {"this_property": ["Our DFT code, r²SCAN single point with density of states, 2 runs (12 atoms, 196 k-points, 1,352-point k-mesh for the density of states): 52 to 76 s each on 16 vCPUs (Intel Xeon).", "Of these, the runs added for the analysis of the shells (methods run: r²SCAN) used 20 vCPU-minutes.", "Of these, the runs added for the analysis of the Fermi level (methods run: r²SCAN) used 14 vCPU-minutes.", "A calculation may also rest on runs that weren't added for it."]}}